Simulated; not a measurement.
{"formula": "IrAuIn4", "space_group": "P4/mmm", "property": "Bader charges", "method": {"name": "r²SCAN, with Bader's analysis of the density", "program": "our DFT code", "known_error": "In our tests on over 100 crystals, our DFT code's and VASP's mean charges of an element differed by 0.01 e in the median, and by about 0.3 e at most, in perchlorates, where our DFT code's match a calculation with all the electrons."}, "notes": ["A Bader charge is not an oxidation state: in a salt it's usually smaller, and in an alloy it also counts how the atoms share the space.", "Our own script averages the atoms' charges, and gives any maximum of the density on a bond between two like atoms of a non-metal or metalloid to those atoms.", "Electrons between the atoms, as in an electride, count as an atom's unless the density has a maximum there.", "The values leave out spin–orbit coupling."], "values": {"mean_charges_e": {"Ir": -1.37, "Au": -1.13, "In": 0.62}, "mean_basin_volumes_Å3": {"Ir": 25.6, "Au": 26.6, "In": 20.5}}, "structure": {"cell": {"a": 4.53, "c": 6.546}, "sites": [["Ir", "1a", 0, 0, 0], ["Au", "1d", 0.5, 0.5, 0.5], ["In", "4i", 0, 0.5, 0.2378]], "relaxed_in": "r²SCAN", "starting_structure": "a calculated one from the Alexandria database"}, "ground_state": {"method": "r²SCAN", "program": "our DFT code", "energy_above_hull_meV_per_atom": 0, "magnetic_order": "none"}, "run_times": {"this_property": ["Our DFT code, r²SCAN single point with Bader charges (6 atoms, 640 k-points): 15 s on 4 vCPUs (AMD EPYC)."]}}